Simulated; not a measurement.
{"formula": "Y6Fe23", "space_group": "Fm-3m", "property": "magnetic ground state among collinear orders", "method": {"name": "r²SCAN", "program": "dft", "known_error": "On metals of V to Ni other than oxides and halides in our tests, it told rightly whether a magnet has a net moment or is an antiferromagnet in 82 of 96, made strong magnets' net moments 14% too large on average, and gave moments to 13 of 22 that have no magnetic order. Its competing phases and elements may have used one too. Put on one zero, their energies agreed within 0.13 meV per atom in nine of ten, but about one magnetic run in fifty ended in another state."}, "notes": ["The moments are spins alone, and a site's is that within a sphere whose radius is about 0.4 of its atom's shortest bond.", "A label such as Fe1 counts that element's sites, in the structure's order.", "Moments that are too large can reverse the polarisation's sign, as they do in iron.", "In our tests r²SCAN made most magnetic metals' net moments too large, a few by over half. A weak moment can be several times too large, and even a large one may not be real."], "caution": "Some of these results are doubtful; see the notes after them.", "values": {"magnetic_order": "ferromagnetic", "kind_of_order_is_decided_in_this_method": true, "net_moment_μB_per_formula_unit": 54.42, "magnetisation_T": 1.43, "site_moments_μB": {"Y": -0.36, "Fe1": 2.73, "Fe2": 2.63, "Fe3": 2.87, "Fe4": 2.71}, "spin_polarisation_at_fermi_level_percent": -9, "list_of_orders": [{"order": "parallel spins", "energy_meV_per_magnetic_atom": 0}, {"order": "spins opposed in none of the Fe2–Fe4 pairs at 2.48 Å, all of the Fe1–Fe3 pairs at 2.58 Å and none of the Fe3–Fe4 pairs at 2.60 Å", "energy_meV_per_magnetic_atom": 50}, {"order": "spins opposed in half of the Fe2–Fe4 pairs at 2.48 Å, half of the Fe1–Fe3 pairs at 2.58 Å and none of the Fe3–Fe4 pairs at 2.60 Å", "energy_meV_per_magnetic_atom": 233}, {"order": "spins opposed in all of the Fe2–Fe4 pairs at 2.48 Å, none of the Fe1–Fe3 pairs at 2.58 Å and all of the Fe3–Fe4 pairs at 2.60 Å", "energy_meV_per_magnetic_atom": 320}]}, "measured": ["Measured: saturation moment per atom 1.3 μB.", "Measured: saturation moment per atom 1.49 μB (Th6Mn23 type, bulk magnetization).", "Measured: saturation moment per atom 1.57 μB (Th6Mn23 type, powder, 4.2 K, Faraday magnetometry)."], "structure": {"cell": {"a": 12.107}, "sites": [["Y", "24e", 0.2899, 0, 0], ["Fe", "4a", 0, 0, 0], ["Fe", "24d", 0, 0.25, 0.25], ["Fe", "32f", 0.1229, 0.1229, 0.1229], ["Fe", "32f", 0.3237, 0.3237, 0.3237]], "relaxed_in": "r²SCAN", "starting_structure": "a measured one from the Crystallography Open Database"}, "ground_state": {"method": "r²SCAN", "program": "dft", "energy_above_hull_meV_per_atom": 0}, "notes_on_the_results": {"notes": ["By their coarse meshes of k-points, the list's energies can be several meV off.", "The polarisation is averaged over about 0.1 eV, and is negative since it favours the minority spin.", "The opposed moments on Y are too small to count in the order's name, and over 0.5 μB they would make it ferrimagnetic.", "This is the lowest state found from 13 collinear starts. The list's distances and energies, per Fe, are from rougher runs with fewer k-points, on the structure relaxed from parallel spins. With the two compared states relaxed and with the full k-points, the best other state lies 49 meV per Fe higher. The list leaves out further states, from +270 up."]}}